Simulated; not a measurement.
{"formula": "Sr3Lu4O9", "space_group": "R32", "property": "effective masses", "method": {"name": "r²SCAN without spin–orbit coupling or phonons, as the bare bands' conductivity masses, averaged over each edge's carriers at 300 K", "program": "The DFT code and BoltzTraP2 26.3.1", "known_error": "In our tests against HSE06 with spin–orbit coupling, r²SCAN's mean masses were 8% off for the electrons of 12 semiconductors and 13% off for the holes of nine, which were mostly too light."}, "notes": ["A carrier's mass is the harmonic mean over directions.", "The distance to the next band is the least at one k-point, among the states within 0.1 eV of the edge.", "r²SCAN puts lutetium's filled 4f level too high, so it may form the valence top here or mix into it, where a real crystal's doesn't.", "The remaining notes are on the crystal's structure and ground state.", "The gap in r²SCAN is typically 20 to 30% too narrow, by our tests."], "caution": "The crystal's structure or ground state is in some doubt; see the notes after the results.", "structure": {"cell": {"a": 5.865, "c": 24.673}, "sites": [["Sr", "3a", 0, 0, 0], ["Sr", "6c", 0, 0, 0.4133], ["Lu", "6c", 0, 0, 0.1558], ["Lu", "6c", 0, 0, 0.2816], ["O", "9d", 0.5832, 0, 0], ["O", "18f", 0.0135, 0.4187, 0.4435]], "relaxed_in": "r²SCAN", "starting_structure": "a calculated one from the Open Quantum Materials Database"}, "values": {"electron_mass_mₑ": 0.5, "electron_masses_by_direction_mₑ": {"in the ab plane": 0.52, "along c": 0.45}, "electron_density_of_states_mass_mₑ": 0.48, "effective_density_of_conduction_states_at_300_K_per_cm3": 8.4e+18, "conduction_bottom_at": "Γ", "distance_to_the_next_conduction_band_eV": 1.62, "hole_mass_mₑ": 2.6, "hole_masses_by_direction_mₑ": {"in the ab plane": 6.0, "along c": 1.2}, "hole_density_of_states_mass_mₑ": 2.9, "effective_density_of_valence_states_at_300_K_per_cm3": 1.2e+20, "valence_top_at": "Γ", "distance_to_the_next_valence_band_eV": 0.06}, "ground_state": {"method": "r²SCAN", "program": "dft", "energy_above_hull_meV_per_atom": 68, "magnetic_order": "none"}, "notes_on_the_results": {"notes": ["The remaining notes are on the crystal's structure and ground state.", "Another structure of this formula, one built by analogy with a form of Ba₃Lu₄O₉, in space group R3, lies 15 meV per atom below the crystal."]}, "run_times": {"this_property": ["r²SCAN single point with band energies, 2 runs (16 atoms, 49 k-points): 22 s (bands at 28 k-points) and 26 s (bands at 37 k-points) on 4 vCPUs (AMD EPYC).", "r²SCAN single point with band energies, 4 runs (16 atoms, 49 k-points): from 22 s (bands at 164 k-points) to 44 s (bands at 320 k-points) on 16 vCPUs (AMD EPYC), summing to 2.0 min.", "BoltzTraP2, band interpolation and Boltzmann transport (16 atoms, 6 bands, 361 irreducible k-points): 10 s on 4 vCPUs (Intel Xeon).", "Together these used 35 vCPU-minutes."]}}